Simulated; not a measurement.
{"formula": "BaMg2Au2Ga2", "space_group": "R-3m", "property": "orbital make-up of the electronic states", "method": {"name": "r²SCAN, with Löwdin's projections of the states", "program": "our DFT code", "known_error": "In our tests on 61 crystals, our DFT code and VASP agreed within 0.05 eV on a centre and 1 point on a share nine times in ten, but another choice of orbitals often changes a share by 10 to 60% of itself, and typically moves a centre by 0.1 eV, or by 0.3 for an early metal's d and 0.7 for a metal's p."}, "notes": ["Our DFT code projects the states on free atoms' orbitals, made orthogonal by Löwdin's method, and our own script averages over energy, so counts and shares are approximate.", "A shell's centre is the mean energy of the middle 80% of its filled states, over all its element's atoms, and its marks are the means around their 10% and 90% points. Its count includes its share of the bonds, so a formally empty shell has one too.", "Energies are from the Fermi level, and states are counted down to −12 eV, or −17 for Ba 5p, Ga 4s and Ga 4p. A shell may have gaps between its marks, so its centre is a mean and needn't be a level. Weight in a distant band can pull a mark far out, and the centre too.", "Densities of states are of both spins, and are converged to about 5%, except beside narrow peaks and in dips. Those at the Fermi level are averaged over about 0.1 eV, so beside a steep edge they take in its tail.", "The rest of the states lies in shells that aren't named, such as most elements' outer s, or in no orbital, as between the atoms. Most metals' empty p shells aren't projected on, so their neighbours' counts and shares take in part of that weight.", "The empty d shell of Ba is projected on for the shares, and not for the counts.", "The d shell of Ba is wide enough to take in part of the neighbours' states, so its weight at the Fermi level can be too high.", "These states are calculated without spin–orbit coupling, which would split Au 5d and Ba 5p."], "structure": {"cell": {"a": 4.491, "c": 27.927}, "sites": [["Ba", "3a", 0, 0, 0], ["Mg", "6c", 0, 0, 0.1357], ["Au", "6c", 0, 0, 0.2362], ["Ga", "6c", 0, 0, 0.4196]], "relaxed_in": "r²SCAN", "starting_structure": "a calculated one from the Alexandria database"}, "values": {"filled_shells": {"Ba 5p": {"electrons_per_atom": 6.0, "centre_eV": -13.9, "lower_mark_eV": -14.1, "upper_mark_eV": -13.7}, "Au 5d": {"electrons_per_atom": 9.7, "centre_eV": -5.18, "lower_mark_eV": -5.9, "upper_mark_eV": -4.4}, "Ga 4s": {"electrons_per_atom": 1.6, "centre_eV": -6.22, "lower_mark_eV": -8.4, "upper_mark_eV": -2.1}, "Ga 4p": {"electrons_per_atom": 3.0, "centre_eV": -2.36, "lower_mark_eV": -6.1, "upper_mark_eV": -0.3}}, "states_at_the_fermi_level_per_eV_per_atom": 0.58, "mean_states_per_eV_per_atom_in_ranges_from_the_fermi_level": {"−1.5 to 0 eV": 0.42, "−0.3 to 0 eV": 0.55, "0 to 0.3 eV": 0.57, "0 to 1.5 eV": 0.38}, "shares_at_the_fermi_level_percent": {"Ga 4p": 50, "Ba 5d": 19, "Au 5d": 4, "Ga 4s": 2, "the rest": 25}, "states_at_the_fermi_level_per_eV_per_atom_of_its_element": {"Ba 5d": 0.8, "Au 5d": 0.081, "Ga 4s": 0.04, "Ga 4p": 1.01}}, "ground_state": {"method": "r²SCAN", "program": "our DFT code", "energy_above_hull_meV_per_atom": 29, "magnetic_order": "none"}, "notes_on_the_results": {"notes": ["Within 1.5 eV of the Fermi level the density of states, per eV and atom and averaged over about 0.1 eV, is highest (0.60) at +0.05 eV. It stays above half of that from −1.13 to +0.72 eV. Within 1.5 eV of the Fermi level it is lowest (0.25) at the upper end of that range."]}, "run_times": {"this_property": ["Our DFT code, r²SCAN single point with density of states, 2 runs (7 atoms, 9×9×9 k-mesh, 17×17×17 k-mesh for the density of states): 24 to 30 s each on 16 vCPUs (AMD EPYC).", "Of these, the runs added for the analysis of the shells (methods run: r²SCAN) used 6.4 vCPU-minutes.", "Of these, the runs added for the analysis of the Fermi level (methods run: r²SCAN) used 8.0 vCPU-minutes.", "A calculation may also rest on runs that weren't added for it."]}}